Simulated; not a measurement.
{"formula": "TlAgNpSe3", "space_group": "Cmcm", "property": "magnetic ordering temperature, exchange couplings and magnons", "method": {"name": "r²SCAN linear response, with a classical Monte Carlo", "program": "The DFT code and UppASD 6.0.2", "known_error": "Our tests had too few crystals with such spins to give its error."}, "notes": ["These values belong to the calculated collinear order, which may well not be the real one, and another order would have others.", "The spins are turned slightly, with all the electrons free to relax, and the energy is mapped on E = −Σ J e·e over pairs of unit vectors, so a positive J favours parallel spins.", "The response is on a k-mesh of 48 points, with 252 empty bands and a smearing of 0.05 eV.", "The Curie–Weiss temperature is much rougher than an ordering temperature, and can have the wrong sign where couplings compete.", "With the same couplings, quantum spins S would have mean-field and Curie–Weiss temperatures (S + 1)/S times as large as these classical ones.", "The remaining notes are on the crystal's structure and ground state.", "A partly filled 5f shell has several states in r²SCAN, and a calculation can end in one that is up to 0.1 eV per atom above the lowest, with another gap and another ranking of the magnetic orders.", "The ground state's moments on neptunium are the spins alone, without the orbital moments that spin–orbit coupling brings. The real moments on neptunium, and their order, may be quite different, or they may vanish.", "r²SCAN puts the filled 5f levels of neptunium too high and the empty ones too low, so the real gap may be much wider than r²SCAN's.", "r²SCAN+rVV10 can choose the wrong magnetic order, or give one to a crystal that really has none."], "caution": "Some of these results are doubtful; see the notes after them.", "structure": {"cell": {"a": 4.193, "b": 14.029, "c": 10.833}, "sites": [["Tl", "4c", 0, 0.2548, 0.25], ["Ag", "4c", 0, 0.5495, 0.25], ["Np", "4a", 0, 0, 0], ["Se", "4c", 0, 0.9323, 0.25], ["Se", "8f", 0, 0.3652, 0.5384]], "relaxed_in": "r²SCAN+rVV10", "starting_structure": "a calculated one from the Open Quantum Materials Database"}, "values": {"neel_temperature_K": null}, "ground_state": {"method": "r²SCAN+rVV10", "program": "dft", "energy_above_hull_meV_per_atom": 0, "magnetic_order": "antiferromagnetic"}, "notes_on_the_results": {"notes": ["Because of the f moments of Np, none of the figures below is given as a value.", "In this calculation it is an insulator. Its spins are Np 3.03 μB, with what they induce around them. Spin–orbit coupling is left out, and the functional describes the f moments of Np badly, so what follows may be far from the truth.", "The chief couplings in meV, each with the first atom's number of such neighbours and how their spins lie: Np–Np +1.91 (2 at 4.19 Å, opposed), +2.05 (2 at 5.42 Å, half opposed), +0.23 (2 at 6.85 Å, parallel), +0.14 (2 at 6.85 Å, opposed), −0.10 (4 at 7.32 Å, half opposed), −0.55 (2 at 8.39 Å, parallel).", "All of one atom's couplings add up to: Np −4.58 meV. In such a sum each counts as positive where it favours this order. The model fades them out between 7 and 14 Å, and each sum is of the faded ones, though the chief couplings are given whole. Pairs that the crystal's symmetry relates have different couplings in this order, which no Heisenberg model on a rigid lattice would give. The couplings are therefore averaged, and then add up to: Np −4.73 meV. In the model, parallel spins lie 5.8 meV per spin below this order, with the structure held.", "Cooled in UppASD, the model ends in another collinear order, 6.4 meV per spin below this order. In that state the Np–Np pairs at 4.19 Å that are opposed in this order have a mean cosine of +1.00, and the Np–Np pairs at 5.42 Å that are opposed in this order have a mean cosine of +1.00. That is for the averaged couplings. With those that were calculated, a small turn lowers this order's energy markedly, so a canted state or another order may lie lower.", "In a classical Monte Carlo (UppASD) the cooled state orders at 17 K, against 31 K in mean field. That state isn't the collinear order that was calculated. Couplings from small turns may not hold so far from the calculated order, so they suggest only that turning some spins would lower it. The Curie–Weiss temperature is +27 K for these classical spins.", "In our tests this response put near neighbours' couplings up to about 4 meV too far in favour of the order that it started from. With couplings as weak as these, that can decide whether the order is stable, and raise its temperature and its magnons' energies and speeds."]}, "run_times": {"this_property": ["r²SCAN single point (24 atoms, 32 k-points, spin-polarised, light settings): 5.2 min on 16 vCPUs (Intel Xeon).", "r²SCAN single point with exchange couplings (24 atoms, 48 k-points, spin-polarised): 18 min on 32 vCPUs (Intel Xeon).", "UppASD, classical Heisenberg Monte Carlo temperature scan with the model's ground state (4 spins and 148 couplings per cell, supercells of some thousands of spins): 43 s on 16 vCPUs (AMD EPYC).", "Together these used 11 vCPU-hours."]}}